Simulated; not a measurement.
{"title": "Sn dissolved in ScAl", "series": ["Guests in ScAl, on the Al site", "Guests in ScAl, on the Sc site", "Sn in intermetallic compounds, on a host atom's site"], "method": "Plane-wave PAW DFT in our DFT code, in a neutral periodic cell of the ideal crystal, of fixed size, at 0 K, with no zero-point energy or spin–orbit coupling. The learned potential PET-OMat-S 1.0 proposed starting structures, and gives none of the values. r²SCAN relaxed them with quicker settings: a 2×2×2 k-mesh, a smearing of 0.2 eV, coarser grids, larger cores for a host's late metals, and plane waves that fade out around 390 eV. r²SCAN's energies are single points at those structures, on a 5×5×5 mesh (interpolated from a coarser one) with that cutoff at 390 eV and a search for lower electronic and magnetic states, and are extrapolated from a smearing of 0.1 eV to none. PBEsol, RPBE and optB86b-vdW gave single points on the coarse mesh, with spin only where r²SCAN has moments and with those structures stretched to each one's own lattice, and take r²SCAN's correction for the mesh.", "definitions": "A solution energy is that of putting one guest atom in the crystal, and is positive where that costs energy. The guest comes from white (β) Sn. A removed host atom goes to a reservoir at either of two limits. Each is where the host meets that pure element (hexagonal close-packed Sc; face-centred cubic Al) or, if that comes first, where the other element's vacancies cost nothing. Each method has its own limits, which are named as in r²SCAN. These are outer bounds, which ignore antisites, the host's other compounds and any that the guest would form. A relaxation volume is by how much the defect would swell a free crystal, from the cell's pressure. The strain energy is roughly what that swelling would take off the solution energy, and hasn't been taken off. A route's highest saddle includes the making of any vacancy, and so is its activation energy in equilibrium, along its easiest direction. Routes and sites that aren't listed aren't compared, and may be lower.", "known_errors": "These solution energies haven't been checked against measurements. In compounds, activation energies were on average 51% off the measured ones, and 9 of 10 were too high. That misses our mark for the values. In tests, a final mesh 1.6 times as dense moved 9 solution energies by 0.03 eV on average (0.9% of their size, and 0.06 eV at most). Cells of twice the size moved 15 solution energies by 0.05 eV on average (1.4% of their size, and 0.19 eV at most). VASP in our DFT code's place moved 9 solution energies by 0.01 eV on average (0.3% of their size, and 0.03 eV at most).", "doubts": ["Some of these results are doubtful; see the notes after them."], "host": {"name": "ScAl", "structure": "CsCl type", "space_group": "Pm-3m (221)", "r²SCAN lattice constants, Å": [3.371, 3.371, 3.371], "r²SCAN bulk modulus, GPa": 81, "supercell": "108 sites, at least 14.3 Å from their images", "formation energy, eV per atom": {"r²SCAN": -0.49, "PBEsol": -0.47, "RPBE": -0.43, "optB86b-vdW": -0.48}, "r²SCAN mean Bader charges, e": {"Sc": 1.28, "Al": -1.28}, "r²SCAN chemical potentials, in eV from the pure elements'": {"Sc-rich": {"Sc": 0.0, "Al": -0.98}, "Al-rich": {"Sc": -0.98, "Al": 0.0}}}, "sites": {"on the Sc site": {"solution energy, eV": {"against pure Sc": {"r²SCAN": 1.58, "PBEsol": 1.4, "RPBE": 1.4, "optB86b-vdW": 1.47}, "Sc-rich": {"r²SCAN": 1.58, "PBEsol": 1.4, "RPBE": 1.4, "optB86b-vdW": 1.47}, "Al-rich": {"r²SCAN": 0.6, "PBEsol": 0.47, "RPBE": 0.54, "optB86b-vdW": 0.52}}, "agreement": "r²SCAN, PBEsol, RPBE and optB86b-vdW put its value against pure Sc from 1.40 to 1.58 eV, a spread of 11% of r²SCAN's value.", "in r²SCAN": {"guest's nearest atoms' distances, Å": {"Al": [3.02, 3.02, 3.02, 3.02, 3.02, 3.02, 3.02, 3.03], "Sc": [3.22, 3.22, 3.24, 3.24, 3.24, 3.24]}, "guest's Bader charge, e": -0.88, "guest's Bader volume, Å³": 27.3, "guest's moment, μB": 0.0, "relaxation volume, Å³": 3.1, "those distances in the perfect crystal, Å": {"Al": [2.92, 2.92, 2.92, 2.92, 2.92, 2.92, 2.92, 2.92], "Sc": [3.37, 3.37, 3.37, 3.37, 3.37, 3.37]}, "guest's distance from the site, Å": 0.0, "largest move of a host atom, Å": 0.15, "strain energy of the fixed cell, eV": 0.0, "atoms around the guest (x y z from it, Å)": "Al -1.75 -1.75 -1.74; Al -1.75 -1.75 1.74; Al -1.75 1.75 1.74; Al 1.75 -1.75 1.74; Al -1.75 1.75 -1.74; Al 1.75 -1.75 -1.74; Al 1.75 1.75 -1.74; Al 1.75 1.75 1.74; Sc 0.00 0.00 3.22; Sc 0.00 0.00 -3.22; Sc 3.24 0.00 0.00; Sc 0.00 3.24 0.00; Sc -3.24 0.00 0.00; Sc 0.00 -3.24 0.00"}}, "on the Al site": {"solution energy, eV": {"against pure Al": {"r²SCAN": 0.07, "PBEsol": 0.01, "RPBE": 0.15, "optB86b-vdW": 0.1}, "Sc-rich": {"r²SCAN": -0.91, "PBEsol": -0.92, "RPBE": -0.71, "optB86b-vdW": -0.85}, "Al-rich": {"r²SCAN": 0.07, "PBEsol": 0.01, "RPBE": 0.15, "optB86b-vdW": 0.1}}, "agreement": "r²SCAN, PBEsol, RPBE and optB86b-vdW put its value against pure Al from 0.01 to 0.15 eV, a spread of 200% of r²SCAN's value.", "in r²SCAN": {"guest's nearest atoms' distances, Å": {"Sc": [2.96, 2.96, 2.96, 2.96, 2.96, 2.96, 2.96, 2.96], "Al": [3.41, 3.41, 3.42, 3.42, 3.42, 3.42]}, "guest's Bader charge, e": -1.69, "guest's Bader volume, Å³": 31.4, "guest's moment, μB": 0.0, "relaxation volume, Å³": 6.8, "those distances in the perfect crystal, Å": {"Sc": [2.92, 2.92, 2.92, 2.92, 2.92, 2.92, 2.92, 2.92], "Al": [3.37, 3.37, 3.37, 3.37, 3.37, 3.37]}, "guest's distance from the site, Å": 0.0, "largest move of a host atom, Å": 0.05, "strain energy of the fixed cell, eV": 0.01, "atoms around the guest (x y z from it, Å)": "Sc -1.71 -1.71 1.71; Sc 1.71 -1.71 -1.71; Sc -1.71 1.71 1.71; Sc 1.71 -1.71 1.71; Sc -1.71 -1.71 -1.71; Sc -1.71 1.71 -1.71; Sc 1.71 1.71 -1.71; Sc 1.71 1.71 1.71; Al 0.00 -3.41 0.00; Al 0.00 0.00 3.41; Al -3.42 0.00 0.00; Al 3.42 0.00 0.00; Al 0.00 3.42 0.00; Al 0.00 0.00 -3.42"}}}, "compared": {"Sc-rich": {"lowest of these sites": {"r²SCAN": "Al site", "PBEsol": "Al site", "RPBE": "Al site", "optB86b-vdW": "Al site"}, "each route's highest saddle over the guest on its lowest site, eV": {"by Sc vacancies": {"r²SCAN": 4.63, "PBEsol": 4.6, "RPBE": 3.97, "optB86b-vdW": 4.38}, "by Al vacancies": {"r²SCAN": 2.95, "PBEsol": 2.96, "RPBE": 2.58, "optB86b-vdW": 2.77}}, "lowest of these routes": {"r²SCAN": "by Al vacancies", "PBEsol": "by Al vacancies", "RPBE": "by Al vacancies", "optB86b-vdW": "by Al vacancies"}}, "Al-rich": {"lowest of these sites": {"r²SCAN": "Al site", "PBEsol": "Al site", "RPBE": "Al site", "optB86b-vdW": "Al site"}, "each route's highest saddle over the guest on its lowest site, eV": {"by Sc vacancies": {"r²SCAN": 1.68, "PBEsol": 1.8, "RPBE": 1.37, "optB86b-vdW": 1.53}, "by Al vacancies": {"r²SCAN": 3.93, "PBEsol": 3.89, "RPBE": 3.45, "optB86b-vdW": 3.72}}, "lowest of these routes": {"r²SCAN": "by Sc vacancies", "PBEsol": "by Sc vacancies", "RPBE": "by Sc vacancies", "optB86b-vdW": "by Sc vacancies"}}}, "notes_on_the_results": {"doubts": ["In r²SCAN the guest and a vacancy on the Sc sites still attract by 0.26 eV when 5.84 Å apart. If that comes from the cell's size, that site's solution, binding and activation energies are off by up to as much.", "The route by Sc vacancies has doubts, which its own record lists.", "The route by Al vacancies has doubts, which its own record lists."]}, "run_times": ["r²SCAN relaxation of the perfect supercell, in our DFT code (108 atoms): 83 s on 16 vCPUs (AMD EPYC).", "r²SCAN single points at the full cutoff, on the fine mesh with a search for lower electronic states, and on the coarse mesh, in our DFT code, 3 runs (108 atoms): 26 to 34 s each on one H100.", "single points in PBEsol, RPBE, optB86b-vdW, in our DFT code, 3 runs (108 atoms): 11 to 13 s each on one H100.", "relaxations of a reference crystal or molecule in each functional, in our DFT code, 8 runs (1 to 4 atoms): 5 to 49 s each on 8 vCPUs (AMD EPYC, Intel Xeon).", "a search for single sites' forms with the learned potential PET-OMat-S 1.0, which only proposes structures, 2 runs (108 atoms): 67 to 70 s each on 4 vCPUs (AMD EPYC).", "r²SCAN relaxations of one site, in our DFT code, 2 runs (108 atoms): 66 to 87 s each on 8 vCPUs (AMD EPYC 9755, Intel Xeon 6975P-C)."]}